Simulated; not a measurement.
{"property": "adsorption energy", "adsorbate": "Ti(NMe2)4", "adsorbate_name": "tetrakis(dimethylamido)titanium", "adsorbate_formula": "C8H24N4Ti", "surface": "bare bixbyite Y₂O₃(111)", "series": ["Adsorption of compounds of Ti on bare bixbyite Y₂O₃(111), changing the ligands", "Adsorption of the compounds M(NMe2)4 on bare bixbyite Y₂O₃(111), changing the central atom M", "Adsorption of Ti(NMe2)4 on bare oxides, changing the oxide", "Adsorption of Ti(NMe2)4 on bixbyite Y₂O₃(111), changing how the surface is ended"], "definition": "The energy of the slab with one adsorbate, less those of the relaxed clean slab and the free adsorbate, so that a negative one means binding. It has no zero-point, thermal or spin–orbit term.", "method": "Plane-wave PAW DFT, with a dipole correction and Gaussian smearing of 0.01 eV, extrapolated to none. r²SCAN+rVV10 relaxed the slabs at a cutoff of 570 eV with the Γ point. rev-vdW-DF2, RPBE-D3, HSE06-D3 and ωB97M-V are self-consistent single points on those structures, at 510 eV (570 for ωB97M-V). D3 is the dftd3 library's, with zero damping for RPBE and Becke–Johnson damping for HSE06. The free adsorbate is in a box, at Γ, relaxed from a conformer that the learned potential OrbMol chose. The DFT code's cutoffs are the middle of a smooth edge, and its single points have its search for lower electronic states. The slab's runs have no spin, and that with the adsorbate was tested for a magnetic state.", "slab": "The slab was cut from the bulk crystal, with 3 trilayers, of which the lowest is held. Its back is bare and relaxed. Its cell has 72 O and 48 Y, and one adsorbate on one side, which is 0.52 per nm².", "search": "The learned potential PET-MAD with D3 and another learned potential proposed poses from 240 starts and 48 further moves. DFT took a few steps in 10 trials, and went on to relax 4. The search was for the whole molecule, and didn't look for its reactions, whose products may lie much lower. Starts were put in contact, so a barrier may lie between the gas and a structure here.", "known_errors": "Against 25 measured energies of small molecules on bare MgO, TiO₂ and ZnO, r²SCAN+rVV10 passed our check. It missed them by 0.12 eV on average (20% of their mean), always binding too strongly, and changes between like cases by 0.08 eV (23%). The other methods' errors in the energies were 9% in rev-vdW-DF2, 17% in RPBE-D3, 24% in HSE06-D3 and 19% in ωB97M-V. None of those adsorbates had Ti, so this case counts as unchecked. In 76 adsorptions of molecules on silicon and, less often, its oxide and nitride, mostly weak ones, the mean differences from our values corrected to CCSD(T) were 8% (0.05 eV) for r²SCAN+rVV10, 10% for rev-vdW-DF2, 12% for ωB97M-V, 15% for RPBE-D3 and 17% for HSE06-D3. In 70 random cases, two searches that were at least as thorough as this one differed by over 0.05 eV in five (by up to 1.2 eV, or about 50%), and in a sixth only one of them found a minimum with the molecule whole. So a lower structure is missed in a few per cent or more. In 25 cases, 1.3 to 2 times the area moved the energy by 0.02 eV on average (1%), and 0.19 at most. In 27 cases on nine crystalline faces, a slab half as thick again moved it by 0.01 eV on average (1%) and 0.08 at most, but on rutile TiO₂(110) the thickness moved it by up to 0.3 eV (12%).", "adsorption_energy_eV": {"r²SCAN+rVV10": -2.73, "rev-vdW-DF2": -2.23, "RPBE-D3": -2.32, "HSE06-D3": -2.99, "ωB97M-V": -2.88}, "agreement": "The 5 functionals agree on the sign. They span 0.76 eV, or 28% of r²SCAN+rVV10's value.", "log10_of_the_desorption_rate_per_s": {"about": "Only an estimate, which takes the binding energy for the barrier. Its prefactor of 1e16 per second is assumed, and could be off by two or three powers of ten. Each 0.1 eV of error in the energy is about another, and r²SCAN+rVV10 mostly binds too strongly, so the true rate is probably higher, and may lie outside the range. A reaction may come first.", "150 °C": {"r²SCAN+rVV10": -17, "range_over_the_functionals": [-20, -11]}, "300 °C": {"r²SCAN+rVV10": -8, "range_over_the_functionals": [-10, -4]}}, "in_r²SCAN+rVV10": {"geometry": {"about": "A bond here is a distance within 0.4 Å of the sum of two covalent radii, or 0.3 Å with H.", "binding": "Its Ti is bonded to 1 O of the surface; 2 of its N are each bonded to 1 Y of the surface.", "bonds_to_the_surface": {"adsorbate Ti (which had bonds to 4 N) to surface O (which had bonds to 3 Y)": {"ang": [1.9], "bond_index_ICOBI": [0.84]}, "adsorbate N (which had bonds to 2 C and 1 Ti) to surface Y (which had bonds to 5 O)": {"ang": [2.45, 2.47], "bond_index_ICOBI": [0.37, 0.33]}}, "height_of_its_lowest_N_over_the_outermost_O_ang": 1.17, "its_most_changed_bonds_free_and_adsorbed_ang": {"Ti–N": [[1.913, 2.223], [1.913, 2.143], [1.913, 1.976], [1.913, 1.886]], "C–H": [[1.101, 1.122], [1.101, 1.114], [1.1, 1.111], [1.101, 1.108]], "C–N": [[1.442, 1.461], [1.442, 1.426], [1.442, 1.45], [1.447, 1.452]]}, "largest_move_in_the_slab_but_for_H_ang": {"O": 0.46}, "shortest_distance_to_its_periodic_images_ang": 6.86}, "parts_of_the_energy_eV": {"straining_the_slab": 0.99, "straining_the_adsorbate": 2.89, "joining_the_two_in_those_shapes": -6.61}, "rVV10's_term_within_the_whole_eV": -0.95, "bader_charges_e": {"net_on_the_adsorbate's_atoms": -0.23, "at_its_closest_bonds_before_and_after": {"adsorbate Ti (which had bonds to 4 N)": [2.07, 2.13], "surface O (which had bonds to 3 Y)": [-1.46, -1.36], "adsorbate N (which had bonds to 2 C and 1 Ti)": [-1.22, -1.23], "surface Y (which had bonds to 5 O)": [2.17, 2.18]}}, "dipole_of_the_free_adsorbate_debye": 0.01, "shift_of_the_vacuum_level_on_adsorption_eV": -0.27, "other_relaxed_structures": [{"binding": "Its Ti is bonded to 1 O of the surface; 2 of its N are each bonded to 1 Y of the surface.", "closest_bonds": ["adsorbate Ti (which had bonds to 4 N) to surface O (which had bonds to 3 Y), 2.06 Å", "adsorbate N (which had bonds to 2 C and 1 Ti) to surface Y (which had bonds to 5 O), 2.47 Å"], "energy_from_the_same_zero_eV": -2.63}, {"binding": "It is split into C6H18N3Ti (bonded to the surface's O) and C2H6N (bonded to the surface's Y). Within the adsorbate 1 Ti–N bond opened.", "energy_from_the_same_zero_eV": -2.62}], "structure": {"about": "In Å, from the slab's nearest atom, with z along the outward normal.", "cell_ang": [[14.966, 0.0, 0.0], [-7.483, 12.961, 0.0], [0.0, 0.0, 32.0]], "adsorbate": ["Ti -0.90 -0.30 1.65", "C -0.98 2.70 1.48", "N -1.91 1.62 1.18", "C -3.17 1.99 1.78", "H -1.35 3.67 1.06", "H -0.91 2.90 2.57", "H 0.03 2.52 1.12", "H -3.16 1.95 2.88", "H -4.00 1.37 1.44", "H -3.45 3.03 1.52", "C -0.26 0.72 4.35", "N 0.20 0.33 3.04", "C 1.61 0.63 2.84", "H 0.02 1.76 4.57", "H -1.35 0.65 4.43", "H 0.18 0.10 5.14", "H 1.96 0.29 1.87", "H 2.22 0.14 3.61", "H 1.80 1.71 2.91", "C -3.93 -1.04 1.61", "N -2.68 -0.89 2.28", "C -2.73 -1.47 3.60", "H -3.91 -0.52 0.64", "H -4.78 -0.62 2.17", "H -4.20 -2.10 1.45", "H -1.73 -1.59 4.02", "H -3.31 -0.84 4.30", "H -3.21 -2.46 3.60", "C 0.83 -2.70 2.24", "N -0.38 -2.38 1.49", "C -1.32 -3.47 1.64", "H 1.61 -1.97 2.04", "H 0.64 -2.72 3.33", "H 1.23 -3.68 1.96", "H -2.25 -3.28 1.08", "H -0.88 -4.42 1.30", "H -1.62 -3.65 2.68"], "nearest_atoms_of_the_slab": ["O 0.00 0.00 0.00", "O 1.83 3.29 0.00", "Y -1.79 1.00 -1.19", "Y -0.04 -2.19 -0.95", "O 3.33 0.04 -0.29", "Y -4.18 -2.30 -1.22", "Y 0.19 4.51 -0.86", "O 1.94 -3.12 -0.56", "O -2.18 -1.25 -1.34", "Y -2.01 -5.75 -0.85", "O -5.87 -0.76 -1.37", "O -5.90 -3.44 -0.45", "O -0.06 -6.68 -0.31", "O -0.23 2.45 -1.77", "Y -3.98 4.40 -1.03", "O -0.47 -4.24 -1.63", "Y 1.74 1.39 -1.05", "O -3.63 2.14 -1.47", "O -1.88 5.07 -1.64", "O -5.87 3.51 -0.46", "Y -5.77 1.47 -1.26", "Y 1.54 -5.30 -0.82", "O -3.52 -4.35 -1.78", "O 0.02 6.65 -0.29", "Y 3.83 -2.03 -0.84", "O -3.86 -6.54 0.02"]}}, "orbital_levels_from_the_vacuum_eV": {"about": "A thin slab's edges differ from a thick crystal's, and may be those of either face. An empty level within 1.2 eV of the vacuum is left out.", "r²SCAN+rVV10": {"clean_slab_over_the_whole_zone": {"highest_filled": -5.7, "lowest_empty": -2.19}, "free_adsorbate": {"highest_filled": -4.76, "lowest_empty": -1.29}, "with_the_adsorbate_on_the_mesh": {"highest_filled": -4.57, "lowest_empty": -1.93, "shares_of_those_on_the_adsorbate": [0.95, 0.86]}}, "HSE06": {"clean_slab_over_the_whole_zone": {"highest_filled": -6.37, "lowest_empty": -1.99}, "free_adsorbate": {"highest_filled": -5.4}, "with_the_adsorbate_on_the_mesh": {"highest_filled": -5.14, "lowest_empty": -1.68, "shares_of_those_on_the_adsorbate": [0.96, 0.02]}}}, "runs_below": "They are those on the slab with its adsorbate, and any that ran out of memory. The references' had like inputs, and are left out with their warnings. The first steps were stopped after six on purpose, which the DFT code can call a failure.", "run_times": ["run in the DFT code that needed more memory, 2 runs: 79 to 271 s each on 8 vCPUs (AMD EPYC).", "relaxations with a learned potential, and not DFT (157 atoms): 33 s on one shared H100.", "search for poses with the learned potential PET-MAD-S 1.6.0 and D3 (157 atoms): 2,789 s on 16 vCPUs (AMD EPYC).", "r²SCAN+rVV10 first steps from several poses in the DFT code, 3 runs (157 atoms): 336 to 761 s each on 8 vCPUs (AMD EPYC).", "r²SCAN+rVV10 relaxation, 4 runs (157 atoms): 76 to 639 s each on 8 vCPUs (AMD EPYC).", "r²SCAN+rVV10 single point, 3 runs (157 atoms): 239 to 307 s each on 16 vCPUs (AMD EPYC).", "rev-vdW-DF2 and RPBE single points (157 atoms): 70 s on 8 vCPUs (AMD EPYC).", "HSE06 single point (157 atoms): 1,566 s on 8 vCPUs (Intel Xeon).", "ωB97M-V single point (157 atoms): 1,965 s on 16 vCPUs (AMD EPYC)."]}